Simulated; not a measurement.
{"material": "amorphous Ta₅₉Al₂₂Hf₁₉ oxide", "family": "amorphous high-κ oxides", "design": {"base": "Ta", "second": "Hf", "second_percent": 19, "third": "Al", "third_percent": 22, "fourth": null, "fourth_percent": 0, "nitrogen": 0}, "nominal_atomic_percent": {"Al": 6.91, "Hf": 5.97, "O": 68.6, "Ta": 18.52}, "method": "One cell of this glass, which learned potentials quenched from the melt and DFT then relaxed. One cell's values scatter about the glass's. Springs kept the hot anions from pairing. So fast a quench leaves more disorder than a real glass has, and the composition may really crystallise or unmix. VASP then calculated the cells in r²SCAN+rVV10 at one k-point, without spin. A cell counts as relaxed if no force is over 0.15 eV/Å. A learned potential proposes how the ions follow a strain or a field, and directions in which it slides are pinned. That can leave one cell's modulus a fifth too high. The moduli are Voigt's averages, an upper bound. Neighbours are counted within 1.32 times the cation's usual distance to its three nearest anions, and their means are over the cations. The mean bond length averages each kind of bond's median. The formation energy is from the elements' crystals and molecules, whose runs had their own cutoff and k-meshes, with no correction. The electrons' responses are plain r²SCAN's. The spectrum is of independent electrons on a finer mesh, with the empty bands raised by HSE06's shift. Tauc's line is fitted where α is 30,000 to 200,000 per cm, and no gap is given where it ends well below the cells' lowest transitions. The index is at 633 nm, from ε∞ in a finite field, with that spectrum's dispersion.", "check_against_measurements": {"summary": "Against measurements on dense films and bulk glasses of oxides and oxynitrides, this method's mean error, and its root-mean-square error in a change, were: density 1% low and 5% (45 cases); Young's modulus 18% low and 21% (29 cases); index 1% high and 3% (34 cases); dielectric constant κ 3% low and 37% (76 cases); Tauc gap 13% low and 23% (31 cases, and 1 with no value). Over amorphous materials of all sorts, they were 1% high and 2% for 50 bond lengths, and 1% high and 13% for 53 coordination numbers. No formation energy or thermal conductivity was compared.", "properties": {"density": {"bar": "met", "least_change_taken_as_resolved": "12%"}, "Young's modulus": {"bar": "missed, with an error in a change of 21% (23% among films), against a bar of 11% and 64% for predicting no change", "least_change_taken_as_resolved": "26%"}, "refractive index": {"bar": "missed, with an error in a change of 4.1% among films, against a bar of 3.5% and 19% for predicting no change", "least_change_taken_as_resolved": "7%"}, "dielectric constant κ": {"bar": "missed, with an error in a change of 37% (45% among films), against a bar of 15% and 90% for predicting no change", "least_change_taken_as_resolved": "57%"}, "Tauc gap": {"bar": "missed, with an error in a change of 23%, against a bar of 9% and 39% for predicting no change", "least_change_taken_as_resolved": "26%"}, "mean bond length": {"bar": "missed, with an error in a change of 2.7% among films, against a bar of 2% and 22% for predicting no change", "least_change_taken_as_resolved": "4%"}, "mean coordination number": {"bar": "missed, with an error in a change of 13% (15% among films), against a bar of 10% and 69% for predicting no change", "least_change_taken_as_resolved": "17%"}}}, "atoms_in_the_cell": {"Al": 7, "Hf": 6, "O": 70, "Ta": 19}, "density_g_per_cm3": 7.027, "youngs_modulus_gpa": 93.608, "mean_coordination": 5.594, "mean_bond_length_angstrom": 1.976, "formation_energy_ev_per_atom": -3.154, "static_dielectric_constant": 13.27, "refractive_index": 1.99, "tauc_gap_ev": 4.958, "bulk_modulus_gpa": 80.581, "shear_modulus_gpa": 35.827, "electronic_dielectric_constant": 3.823, "hse06_gap_between_levels_at_gamma_ev": 4.918, "failures": [], "structure_from_the_learned_potential": {"cubic_cell_side_angstrom": 11.184, "positions_angstrom": {"Al": [[2.903, 7.399, 1.516], [9.117, 2.599, 3.494], [3.929, 10.93, 6.72], [6.529, 9.067, 5.655], [8.546, 7.652, 10.937], [1.33, 1.857, 7.017], [8.378, 4.659, 0.731]], "Hf": [[0.687, 9.256, 11.039], [9.124, 0.429, 6.908], [8.053, 3.377, 6.591], [10.131, 8.641, 5.496], [10.533, 3.524, 9.114], [1.217, 1.381, 10.458]], "O": [[9.434, 2.235, 7.806], [10.122, 8.354, 0.127], [2.491, 2.545, 0.298], [1.095, 2.386, 8.665], [0.801, 9.11, 5.872], [4.011, 1.006, 2.038], [8.267, 3.607, 2.124], [7.308, 1.421, 3.273], [7.672, 8.889, 9.954], [7.44, 11.096, 8.471], [9.131, 1.279, 5.052], [6.825, 3.323, 8.449], [10.138, 7.003, 6.673], [3.821, 0.254, 4.987], [8.277, 9.946, 5.601], [4.295, 6.435, 0.923], [8.678, 6.669, 9.475], [11.088, 5.459, 9.587], [4.474, 7.571, 7.503], [0.675, 4.579, 7.328], [5.934, 6.017, 8.89], [5.677, 1.443, 10.284], [10.835, 2.451, 10.759], [8.361, 10.155, 2.15], [3.039, 6.754, 3.141], [5.744, 10.243, 0.76], [3.483, 6.443, 9.68], [5.801, 7.373, 5.238], [8.798, 4.02, 10.294], [2.335, 3.146, 3.179], [2.015, 6.579, 7.343], [1.468, 5.418, 4.897], [0.65, 11.164, 0.725], [10.618, 3.427, 3.978], [2.214, 2.946, 5.963], [2.577, 8.94, 10.212], [5.585, 2.972, 1.496], [6.993, 5.168, 6.761], [4.928, 9.171, 9.509], [6.631, 9.894, 3.946], [2.855, 9.487, 7.499], [1.29, 7.383, 0.784], [4.888, 2.651, 4.127], [5.492, 10.016, 6.742], [9.288, 6.193, 1.005], [0.783, 8.125, 8.725], [3.265, 9.146, 1.387], [9.864, 1.136, 2.622], [10.202, 10.234, 4.063], [4.634, 1.123, 7.723], [1.537, 0.583, 3.474], [9.186, 4.671, 7.828], [2.279, 0.427, 7.104], [7.376, 7.822, 1.089], [0.401, 5.508, 2.193], [4.057, 5.595, 5.336], [5.368, 8.069, 2.791], [3.338, 0.393, 10.669], [7.87, 3.553, 4.594], [5.886, 5.122, 3.179], [4.417, 3.821, 10.504], [6.852, 5.271, 11.064], [7.192, 8.193, 7.209], [10.143, 7.524, 3.618], [7.184, 1.57, 6.66], [4.039, 4.707, 7.522], [0.717, 10.694, 9.401], [0.271, 9.172, 2.042], [11.183, 0.706, 6.716], [10.079, 9.826, 7.363]], "Ta": [[10.719, 7.218, 1.864], [3.35, 1.477, 3.694], [2.91, 7.889, 8.564], [6.618, 9.32, 8.549], [0.946, 4.333, 3.508], [0.081, 11.036, 2.63], [8.312, 11.052, 3.855], [4.323, 2.113, 0.33], [4.811, 6.55, 3.716], [4.062, 9.932, 11.082], [0.886, 10.217, 7.453], [6.405, 3.225, 3.183], [6.241, 1.504, 8.439], [6.681, 9.219, 2.011], [4.925, 5.564, 10.585], [2.449, 4.762, 6.447], [7.745, 5.163, 9.053], [0.118, 6.384, 7.996], [5.319, 6.045, 6.86]]}}, "structure_relaxed_by_dft": {"cubic_cell_side_angstrom": 11.119, "positions_angstrom": {"Al": [[2.867, 7.314, 1.469], [9.103, 2.559, 3.486], [3.893, 10.889, 6.669], [6.442, 9.038, 5.547], [8.535, 7.557, 10.817], [1.312, 1.917, 6.945], [8.351, 4.6, 0.711]], "Hf": [[0.651, 9.16, 10.921], [9.026, 0.427, 6.869], [8.035, 3.391, 6.556], [10.082, 8.54, 5.473], [10.486, 3.413, 9.119], [1.241, 1.344, 10.437]], "O": [[9.317, 2.207, 7.803], [10.012, 8.337, 0.215], [2.484, 2.596, 0.301], [1.129, 2.308, 8.64], [0.818, 9.011, 5.884], [4.026, 0.998, 1.981], [8.269, 3.558, 2.102], [7.286, 1.397, 3.214], [7.736, 8.773, 9.743], [7.363, 11.025, 8.394], [9.06, 1.261, 5.015], [6.803, 3.342, 8.417], [10.024, 6.952, 6.646], [3.89, 0.208, 4.91], [8.179, 9.838, 5.581], [4.263, 6.257, 1.013], [8.85, 6.603, 9.328], [11.106, 5.261, 9.693], [4.282, 7.574, 7.432], [0.636, 4.511, 7.342], [5.951, 6.139, 8.867], [5.673, 1.415, 10.219], [10.752, 2.346, 10.761], [8.381, 9.997, 2.136], [2.936, 6.718, 3.117], [5.751, 10.259, 0.768], [3.48, 6.512, 9.694], [5.719, 7.395, 5.111], [8.735, 3.965, 10.212], [2.381, 3.142, 3.183], [1.82, 6.545, 7.392], [1.459, 5.461, 4.92], [0.658, 11.046, 0.723], [10.597, 3.373, 4.022], [2.224, 3.023, 5.948], [2.567, 8.947, 10.169], [5.564, 3.025, 1.447], [7.001, 5.166, 6.793], [4.973, 9.144, 9.519], [6.563, 9.869, 3.876], [2.798, 9.533, 7.594], [1.268, 7.306, 0.725], [4.898, 2.639, 4.103], [5.451, 9.964, 6.697], [9.215, 6.147, 0.968], [0.656, 7.985, 8.885], [3.299, 9.045, 1.386], [9.82, 1.086, 2.609], [10.16, 10.164, 4.091], [4.547, 1.149, 7.689], [1.569, 0.557, 3.447], [9.235, 4.666, 7.791], [2.227, 0.461, 6.832], [7.247, 7.768, 0.904], [0.396, 5.437, 2.203], [4.078, 5.622, 5.308], [5.333, 8.011, 2.708], [3.309, 0.434, 10.587], [7.85, 3.537, 4.563], [5.912, 5.098, 3.17], [4.423, 3.809, 10.317], [6.858, 5.264, 10.948], [6.936, 7.962, 7.112], [10.042, 7.448, 3.618], [7.112, 1.596, 6.595], [4.066, 4.832, 7.504], [0.706, 10.63, 9.317], [0.331, 9.052, 2.087], [11.068, 0.778, 6.682], [9.999, 9.785, 7.304]], "Ta": [[10.656, 7.153, 1.866], [3.38, 1.456, 3.654], [2.747, 7.844, 8.545], [6.558, 9.232, 8.458], [0.98, 4.314, 3.556], [0.11, 10.918, 2.627], [8.272, 10.963, 3.811], [4.312, 2.145, 0.296], [4.732, 6.488, 3.616], [4.053, 9.916, 11.048], [0.854, 10.239, 7.367], [6.405, 3.215, 3.148], [6.184, 1.519, 8.365], [6.66, 9.143, 1.944], [4.91, 5.551, 10.514], [2.448, 4.834, 6.477], [7.708, 5.153, 8.979], [11.027, 6.24, 8.095], [5.368, 6.207, 6.796]]}}, "run_times": ["melt and quench on the learned potential PET-MAD-S 1.6 (with VASP's single points, to correct its pressure), 6 runs (102 atoms): 6,122 to 8,580 s each on 4 vCPUs (AMD EPYC, Intel Xeon).", "r²SCAN+rVV10 relaxation in VASP, 6 runs (102 atoms): 417 to 2,118 s each on 16 vCPUs (AMD EPYC, Intel Xeon).", "r²SCAN response to a field in VASP, 4 runs (102 atoms): 1,890 to 3,212 s each on 16 vCPUs (AMD EPYC).", "r²SCAN+rVV10 force constants in VASP, 4 runs (102 atoms): 664 to 920 s each on 16 vCPUs (AMD EPYC).", "r²SCAN+rVV10 elastic constants in VASP, 6 runs (102 atoms): 1,157 to 1,401 s each on 16 vCPUs (AMD EPYC, Intel Xeon).", "HSE06 levels in VASP, 4 runs (102 atoms): 234 to 467 s each on 16 vCPUs (AMD EPYC).", "r²SCAN optical spectrum in VASP, 4 runs (102 atoms): 640 to 1,152 s each on 16 vCPUs (AMD EPYC)."]}